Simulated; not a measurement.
{"formula": "Ag4Zn4Al", "space_group": "I4/mmm", "property": "optical response and colour of a metal", "method": {"name": "r²SCAN", "program": "dft", "known_error": "In our tests on 21 metals, its reflectance near 633 nm missed the measured one by 4 percentage points in the median, but by 19 to 28 in copper, TiN and AuAl₂, and in an earlier test by 38 in VN."}, "notes": ["The spectrum is that of independent particles, without local fields or spin–orbit coupling. The free electrons' damping isn't calculated, but taken as 0.1 eV. The transitions between bands are smeared by 0.1 eV, and their lifetimes, which would smooth peaks and dips, are left out.", "A reflectance is a flat surface's at normal incidence, and the colour is that of its mirror reflection in daylight. They and ε are means over polarisations. The film is free-standing and has that mean ε, and the sunlight is AM1.5G. The sphere is far smaller than the wavelength, and a value for a range is a mean over photon energy.", "r²SCAN puts the filled d bands of Ag too high, so any transitions from them begin too low, in a true metal by some tenths of an eV.", "The lowest plasmon is taken as the first energy at which ε₁ rises through zero with an ε₂ under 2, or under 5 if that zero is sharp. The strongest peak of energy loss can lie far higher. Over 8 eV ε₁ often grazes zero, so the plasmon can be many eV wide, and another zero could have counted. Its energy hasn't been tested against measurement."], "structure": {"cell": {"a": 8.653, "c": 3.729}, "sites": [["Ag", "8h", 0.3355, 0.3355, 0], ["Zn", "8i", 0.3407, 0, 0], ["Al", "2a", 0, 0, 0]], "relaxed_in": "r²SCAN", "starting_structure": "a calculated one from the Alexandria database"}, "values": {"unscreened_plasma_energy_of_free_electrons_eV": 7.88, "least_unscreened_plasma_energy_over_polarisations_eV": 7.18, "polarisation_of_plasmon_and_onset": "along c", "lowest_plasmon_eV": 9.64, "interband_onset_eV": null, "reflectance_percent": {"450 nm": 72, "550 nm": 74, "633 nm": 75, "650 nm": 76}, "permittivity_at_633_nm": {"ε1": -20, "ε2": 19}, "interband_ε2": {"0.5 eV": 53, "0.75 eV": 64, "1 eV": 41, "1.25 eV": 29, "1.5 eV": 23, "2 eV": 18, "3 eV": 9.2, "5 eV": 2.8}, "plasmonic_quality_−ε1/ε2_at_633_nm": 1.0, "colour_CIELAB": {"L*": 89, "a*": 0, "b*": 2, "C*": 2}, "sunlight_absorbed_by_an_opaque_piece_percent": 21, "daylight_through_a_10_nm_film_percent": 21, "width_of_hyperbolic_range_eV": 0.0, "absorption_of_a_small_sphere_in_water_um2_per_um3": {"400 to 700 nm": 12, "700 to 1350 nm": 2.4}, "mean_interband_ε2_from_800_to_2500_nm": 42}, "ground_state": {"method": "r²SCAN", "program": "dft", "energy_above_hull_meV_per_atom": 34, "magnetic_order": "none"}, "notes_on_the_results": {"notes": ["The free electrons' plasma energy is 7.88 eV (7.2 across c and 9.1 along c). The plasmon is given for light polarised along c, where the crystal conducts best. With the transitions between bands, the lowest plasmon lies at 9.64 eV, where that polarisation's ε₁ rises through zero and ε₂, with the free electrons' part, is 1.7.", "Up to 8 eV, the mean ε₂ of the transitions between bands has a local peak of 65 at 0.7 eV. For light polarised along c, the ε₂ of the transitions between bands is already over 1 at 0.3 eV, the lowest energy that is looked at, so no onset is given. A clear window, in which it stays under 1 just above the plasmon, is looked for only where the plasmon lies under 5 eV.", "At 633 nm, depending on the polarisation, it reflects 74% across c and 79% along c, a contrast of 5 points.", "Between 0.5 and 5 eV, a small sphere of it in water absorbs with its most prominent peak at 4.87 eV, where its cross-section for each volume is 188 μm² per μm³ and ε is −3.2 + 1.9i for the polarisation that absorbs most. The sphere's plasmon needs ε₁ near −3.5 and a small ε₂."]}, "run_times": {"this_property": ["r²SCAN single point with independent-particle optics (9 atoms, 648 k-points, 108 bands, k·p interpolation between the k-points): 82 s on 4 vCPUs (AMD EPYC)."]}}